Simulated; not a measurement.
{"formula": "Bi4(P2Se6)3", "space_group": "P2_1/c", "property": "band gap", "method": {"name": "HSE06, without phonons or spin–orbit coupling, but for the values that name the coupling", "program": "dft", "known_error": "In our tests on 56 compounds of Tl, Pb or Bi, HSE06 without spin–orbit coupling missed the measured gap by 0.5 eV on average, and was usually too wide."}, "notes": ["The change that spin–orbit coupling makes to the gap is from HSE06 made self-consistent with it.", "HSE06's band edges weren't searched for again with the coupling, so its gap with that may really be narrower.", "In our tests on 16 gaps under 4 eV, HSE06 with the coupling was 0.2 eV narrower than measured on average, and it can be 1 eV narrower in an ionic crystal."], "caution": "The crystal's structure or ground state is in some doubt; see the notes after the results.", "structure": {"cell": {"a": 9.601, "b": 7.463, "c": 22.839, "beta": 113.1}, "sites": [["Bi", "4e", 0.0705, 0.0813, 0.3366], ["Bi", "4e", 0.3872, 0.1848, 0.6474], ["P", "4e", 0.0755, 0.062, 0.1446], ["P", "4e", 0.2456, 0.6583, 0.6863], ["P", "4e", 0.4251, 0.5587, 0.9532], ["Se", "4e", 0.1218, 0.1527, 0.0624], ["Se", "4e", 0.1491, 0.0545, 0.88], ["Se", "4e", 0.1522, 0.2363, 0.7206], ["Se", "4e", 0.1588, 0.6399, 0.1092], ["Se", "4e", 0.2015, 0.5889, 0.9571], ["Se", "4e", 0.2211, 0.7398, 0.2713], ["Se", "4e", 0.4288, 0.1333, 0.3816], ["Se", "4e", 0.4695, 0.5448, 0.7034], ["Se", "4e", 0.4712, 0.1828, 0.0516]], "relaxed_in": "r²SCAN+rVV10", "starting_structure": "a calculated one from the Materials Project"}, "values": {"band_gap_eV": 1.94, "gap_type": "direct", "valence_top_at": "Γ", "conduction_bottom_at": "Γ", "least_direct_gap_eV": 1.94, "band_gap_with_spin_orbit_eV": 1.54, "least_direct_gap_with_spin_orbit_eV": 1.54}, "ground_state": {"method": "r²SCAN+rVV10", "program": "dft", "energy_above_hull_meV_per_atom": 0, "band_gap_eV": 1.54, "band_gap_with_spin_orbit_eV": 1.17, "magnetic_order": "none"}, "notes_on_the_results": {"notes": ["The remaining notes are on the crystal's structure and ground state.", "The ground state's band edges weren't searched for again with spin–orbit coupling, so its gap with that may be too wide."]}, "run_times": {"this_property": ["HSE06 single point with band energies (56 atoms, 4 k-points, bands at 3 k-points): 82 s on 32 vCPUs (AMD EPYC).", "HSE06 single point (56 atoms, 4 k-points): 50 s on 32 vCPUs (AMD EPYC).", "HSE06+SOC single point (56 atoms, 4 k-points): 5.7 min on 32 vCPUs (AMD EPYC).", "Together these used 4.2 vCPU-hours."]}}